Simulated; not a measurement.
{"formula": "RbB5O6(OH)4·2H2O", "space_group": "Aea2", "property": "dielectric response", "method": {"name": "r²SCAN perturbation theory for the field, and r²SCAN+rVV10 finite displacements for the vibrations, at 0 K", "program": "dft"}, "notes": ["Harmonic stretches of bonds to H lie several per cent above the real ones.", "Any group that turns in the real crystal, and would add to the static permittivity, is held here in one orientation.", "The indices and the reflectance, at normal incidence, hold well below the gap and above the vibrations, and the polarisability is by Clausius and Mossotti's relation. A single permittivity is a mean over directions, and the single index and the reflectance follow from the mean electronic permittivity. The principal indices are listed lowest first, and the birefringence is their spread.", "Tensors have x along a and y in the plane of a and b, and a Born tensor is that of the atom at its site's listed position, with a row for each direction of the field. An element's sites are numbered in the structure's order.", "The listed frequencies are harmonic, at Γ and transverse, with each degenerate set given once. Stability away from Γ wasn't calculated.", "The static permittivity is for a cell that keeps its shape, so it leaves out any part from a piezoelectric strain.", "The remaining notes are on the crystal's structure and ground state.", "The gap in r²SCAN+rVV10 is typically 20 to 30% too narrow, by our tests."], "values": {"static_permittivity": 4.15, "electronic_permittivity": 2.14, "ionic_permittivity": 2.0, "refractive_index": 1.46, "principal_refractive_indices": [1.444, 1.446, 1.503], "birefringence": 0.058, "reflectance_below_the_gap": 0.036, "electronic_polarisability_Å3_per_formula_unit": 18.3, "static_permittivity_tensor": [[4.04, 0, 0], [0, 4.58, 0], [0, 0, 3.82]], "electronic_permittivity_tensor": [[2.26, 0, 0], [0, 2.09, 0], [0, 0, 2.09]], "born_charges_e": [{"site": "Rb", "mean": 1.22, "tensor": [[1.4, 0.03, 0], [0.02, 1.01, 0], [0, 0, 1.26]]}, {"site": "H1", "mean": 0.54, "tensor": [[0.39, 0.24, -0.12], [0.18, 0.9, -0.19], [-0.11, -0.22, 0.33]]}, {"site": "H2", "mean": 0.57, "tensor": [[0.43, -0.2, -0.26], [-0.19, 0.48, 0.35], [-0.23, 0.32, 0.79]]}, {"site": "H3", "mean": 0.71, "tensor": [[1.48, 0.07, -0.04], [0.16, 0.35, -0.01], [0.07, 0.01, 0.32]]}, {"site": "H4", "mean": 0.68, "tensor": [[0.3, 0, -0.01], [0.08, 1.16, 0.44], [0.06, 0.47, 0.59]]}, {"site": "B1", "mean": 2.36, "tensor": [[2.87, -0.14, 0], [-0.16, 2.02, 0], [0, 0, 2.18]]}, {"site": "B2", "mean": 2.02, "tensor": [[2.55, -0.28, -0.22], [-0.19, 1.66, 0.94], [-0.04, 0.89, 1.85]]}, {"site": "B3", "mean": 1.98, "tensor": [[2.53, -0.02, 0.29], [0.02, 1.57, 0.9], [0.23, 0.92, 1.83]]}, {"site": "O1", "mean": -1.07, "tensor": [[-1.25, -0.02, 0], [-0.01, -1.04, 0.22], [-0.05, 0.21, -0.93]]}, {"site": "O2", "mean": -1.55, "tensor": [[-2.16, 0.3, 0.25], [0.26, -1.34, -0.43], [0.19, -0.44, -1.17]]}, {"site": "O3", "mean": -1.52, "tensor": [[-2.26, -0.1, -0.26], [-0.06, -1.04, -0.46], [-0.22, -0.46, -1.28]]}, {"site": "O4", "mean": -1.29, "tensor": [[-1.17, 0.22, 0.38], [0.18, -1.38, -0.6], [0.32, -0.56, -1.32]]}, {"site": "O5", "mean": -1.42, "tensor": [[-1.64, 0.39, 0.36], [0.42, -1.48, -0.55], [0.36, -0.6, -1.14]]}, {"site": "O6", "mean": -1.42, "tensor": [[-1.34, -0.02, 0.06], [0.02, -1.35, -0.92], [0.11, -0.93, -1.59]]}], "infrared_active_frequencies_cm-1": [31, 44, 50, 60, 61, 75, 86, 88, 90, 94, 101, 110, 112, 122, 131, 136, 138, 139, 143, 145, 155, 157, 162, 167, 173, 180, 191, 216, 243, 248, 316, 356, 360, 369, 371, 376, 382, 391, 460, 460, 460, 517, 519, 567, 579, 580, 590, 608, 609, 632, 636, 655, 658, 675, 677, 689, 717, 719, 727, 741, 742, 746, 752, 752, 768, 785, 794, 800, 803, 809, 929, 935, 935, 936, 1025, 1036, 1036, 1041, 1044, 1063, 1065, 1076, 1134, 1136, 1143, 1290, 1292, 1294, 1378, 1378, 1382, 1390, 1390, 1392, 1434, 1436, 1438, 1469, 1470, 1501, 1652, 1655, 1662, 3042, 3048, 3082, 3408, 3409, 3416, 3440, 3440, 3441, 3513, 3513, 3515], "permittivity_that_each_adds": [0.01, 0.38, 0.04, 0.01, 0.12, 0.02, 0.0, 0.07, 0.03, 0.01, 0.04, 0.0, 0.03, 0.03, 0.07, 0.0, 0.0, 0.0, 0.01, 0.0, 0.03, 0.01, 0.02, 0.08, 0.05, 0.09, 0.0, 0.0, 0.0, 0.04, 0.0, 0.0, 0.0, 0.01, 0.0, 0.01, 0.0, 0.0, 0.01, 0.01, 0.0, 0.01, 0.0, 0.0, 0.01, 0.0, 0.0, 0.0, 0.01, 0.02, 0.0, 0.0, 0.0, 0.02, 0.0, 0.01, 0.03, 0.01, 0.0, 0.0, 0.01, 0.0, 0.0, 0.0, 0.0, 0.02, 0.01, 0.01, 0.03, 0.0, 0.03, 0.04, 0.0, 0.01, 0.02, 0.01, 0.0, 0.02, 0.02, 0.0, 0.0, 0.01, 0.02, 0.04, 0.02, 0.02, 0.01, 0.01, 0.04, 0.02, 0.03, 0.0, 0.01, 0.0, 0.05, 0.0, 0.0, 0.01, 0.0, 0.0, 0.0, 0.0, 0.0, 0.03, 0.0, 0.0, 0.01, 0.0, 0.0, 0.01, 0.0, 0.0, 0.0, 0.01, 0.0], "other_optical_frequencies_cm-1": [46, 67, 91, 106, 122, 133, 174, 181, 226, 287, 355, 369, 398, 463, 565, 584, 628, 650, 690, 715, 754, 765, 811, 929, 939, 1038, 1052, 1143, 1300, 1389, 1403, 1459, 1545, 1663, 3088, 3417, 3449, 3517], "highest_polar_longitudinal_frequency_cm-1": 3551}, "structure": {"cell": {"a": 11.217, "b": 10.896, "c": 9.091}, "sites": [["Rb", "4a", 0, 0, -0.0015], ["H", "8b", -0.0052, 0.2405, 0.2633], ["H", "8b", 0.016, 0.1454, 0.6573], ["H", "8b", 0.1689, 0.3282, 0.2289], ["H", "8b", 0.2566, 0.1843, 0.1458], ["B", "4a", 0, 0, 0.4051], ["B", "8b", 0.1866, 0.4048, 0.8112], ["B", "8b", 0.2014, 0.0543, 0.5013], ["O", "8b", 0.0233, 0.3241, 0.2464], ["O", "8b", 0.0657, 0.4134, 0.8104], ["O", "8b", 0.0813, 0.0707, 0.5002], ["O", "8b", 0.223, 0.1139, 0.0933], ["O", "8b", 0.2425, 0.3262, 0.7174], ["O", "8b", 0.2445, 0.4727, 0.4062]], "relaxed_in": "r²SCAN+rVV10", "starting_structure": "a measured one from the Crystallography Open Database"}, "ground_state": {"method": "r²SCAN+rVV10", "program": "dft", "energy_above_hull_meV_per_atom": 6, "magnetic_order": "none"}, "notes_on_the_results": {"notes": ["Light that passes straight through the layers has indices of 1.444 and 1.503, which differ by 0.058.", "For a field straight across the layers the static permittivity is 4.58. Of the 2.00 that the ions add to the mean permittivity, 0.38 comes from the vibration at 44 cm⁻¹ (kinetic energy 51% Rb and 38% O). The polar vibrations' mean frequency, weighted by what each adds and taken over inverse squares, is 82 cm⁻¹. That leaves out those under 44 cm⁻¹, which together add only 0.01.", "The lowest optical vibration's kinetic energy is 63% Rb and 29% O, and the highest one's 93% H."], "on_the_method": {"known_error": "In our tests against measurements, in r²SCAN, electronic permittivities of main-group and closed-shell compounds were typically 4% too high (65 crystals), and static ones under 20 were 4% off (85, mostly measured at room temperature), but no tested crystal was molecular or hydrogen-bonded."}}, "run_times": {"this_property": ["r²SCAN+rVV10 finite-difference Γ-point phonons with their ground state (52 atoms, 18 k-points): 7.3 min on 16 vCPUs (Intel Xeon).", "r²SCAN DFPT permittivity and Born charges with their ground state (52 atoms, 18 k-points, further k-points of its own for the field's response): 34 s on 16 vCPUs (Intel Xeon).", "Together these used 2.1 vCPU-hours."]}}